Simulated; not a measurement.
{"layers_of": "O", "formula": "O", "series": "Only the coverage changes.", "face": "hexagonal MoSi₂(10-11)", "about": "Part of a network of reactions for the thermal atomic layer deposition of MoSi2 on itself. The slab was cut from the crystal at rev-vdW-DF2's lattice (a = 4.612, c = 6.600 Å), and is 6.8 Å thick, with its lowest 45% of atoms held and Si outermost. In rev-vdW-DF2 it had the lowest surface energy, by only 0.7%, of 24 endings of 6 low-index faces that aren't polar, each in its smallest cell, at chemical potentials midway between those of the film's equilibria with its two neighbouring solids. In rev-vdW-DF2's tests of this slab with Cl, CO and an adatom, a finer k-mesh than the energies' moved an energy of adsorption by up to 0.02 eV (1.5%), a wider cell (where the site was the same) by 0.02 eV (1.3%), and more held layers by 0.03 eV (2.0%), where the percentages are of those energies' mean size. The solid MoSi2 of a cycle's reactions is the usual form, against which this one's static energy is +0.028 eV an atom in rev-vdW-DF2. The film is taken to be this form of the crystal, though it may grow in another, or be amorphous.", "method": "Plane-wave PAW DFT in our DFT code. rev-vdW-DF2 made the structures and vibrations, from starts that learned potentials proposed, and r²SCAN+rVV10, optB88-vdW and RPBE are single points on those structures. optB88-vdW is close kin to rev-vdW-DF2, so their agreement shows little. RPBE has no dispersion, so it binds large fragments too weakly, to the slab and to each other. A star marks what is adsorbed. Energies are electronic, with no zero-point energy unless they say so. PET-MAD ran with D3 dispersion. The slab is Mo18Si42, with its lowest 27 atoms held, in a cell of 1.07 nm² by 22.5 Å, with a dipole correction. Its k-mesh is 2×2 shifted for structures and 3×3 for energies, which are extrapolated from a Gaussian smearing of 0.2 eV. Each energy had a search for lower electronic states. rev-vdW-DF2's also tested for a magnet, and the other methods have spin only where it found one. Each layer is the lowest that was found with every copy whole and touching the slab, and with no atom of the slab over about 1.8 Å from its site. It has to repeat with the cell, so an order that doesn't fit is missed. Copies may not come within bonding distance, of about 1.25 single bonds, except by metal, Si or B atoms, or as bare P. Nothing here tests a layer against breaking up, or against a compound of the film.", "known_errors": ["Against 9 binding energies of H, O and small molecules on Ru, Rh and Ir, derived from measurements, the mean absolute error was 0.33 eV (29% of the mean size) in rev-vdW-DF2, 0.49 (43%) in r²SCAN+rVV10, 0.33 (29%) in optB88-vdW and 0.29 (25%) in RPBE. In rev-vdW-DF2, all of them were too strong. RPBE's error is mostly that of NH₃ and two alkanes, which it binds too weakly or not at all. In rev-vdW-DF2, 7 differences between them of over 0.2 eV (0.61 on average) were 25% off, and 100% had the right sign. So rev-vdW-DF2 missed our pass mark (0.2 eV and 25%, with differences under 50% off and 85% right in sign). Trends between faces are barely tested. No measured case had a halogen, a precursor or a large ligand, or was on Mo or a compound.", "Against the 7 densest layers seen in vacuum on Ru and Rh, the mean absolute error was 0.10 of a layer (17% of the mean size) in rev-vdW-DF2, 0.14 (23%) in r²SCAN+rVV10, 0.10 (17%) in optB88-vdW and 0.08 (14%) in RPBE. Ours end where one more molecule binds by under 30 kT, partly at assumed temperatures, and Cl's and Br's were 56% and 31% too dense in rev-vdW-DF2, though slow sticking may limit the measured ones. Against 2 measured falls of binding with coverage on Ru, the mean absolute error was 0.18 eV (41% of the mean size) in rev-vdW-DF2, 0.15 (34%) in r²SCAN+rVV10, 0.18 (40%) in optB88-vdW and 0.07 (16%) in RPBE. So rev-vdW-DF2 met our pass mark (20% in the layers, and 0.2 eV and 50% in the falls). No measured case was of a large ligand, or on Mo or a compound.", "For 42 random fragments and faces, a search twice as long from another seed differed by 0.010 eV a copy on average over 216 counts (4% of their mean change with coverage), and 0.24 at worst, where no atom of the slab had moved by over 0.8 Å. Where one had, it was 0.037 eV a copy on average over 69 counts (11% of their mean change with coverage), and 0.23 at worst.", "In 54 random cases with no spin in the narrower cells, VASP's r²SCAN+rVV10 gave the changes in a copy's mean energy with coverage within 0.011 eV of this program's on average (2.4% of their mean size), and 0.05 eV at worst."], "search": "At each count the learned potential PET-MAD began 64 to 160 relaxations, of ordered and random arrangements and of changes to the lowest. Another learned potential also ranked the lowest, with short anneals. DFT relaxed up to 4 of each count, and a lower one may exist.", "reaction": "½ O2(g) → O*", "how_to_read": "A further copy's energy is the mean for those added since the row before. Structures have z from the clean slab's highest atom. Only the last listed copy vibrates, with everything else still, and it needn't be a typical one.", "clean_face_in_rev-vdW-DF2": {"sides_Å": [[10.36, 0.0], [-1.12, 10.3]], "repeats_of_its_smallest_cell": 3, "work_function_eV": 5.07, "highest_atoms_Å": "Si 7.35 4.27 -2.24; Si 4.27 0.84 -2.24; Si 0.07 7.71 -2.24; Mo 5.42 5.99 -2.35; Mo 2.34 2.56 -2.35; Mo 8.50 9.43 -2.35; Mo 9.78 3.63 -1.65; Mo 6.70 0.19 -1.65; Mo 2.50 7.06 -1.65; Mo 5.26 3.06 -1.21; Mo 1.06 9.92 -1.21; Mo 8.34 6.49 -1.21; Si 0.32 1.28 -1.00; Si 6.47 8.15 -1.00; Si 3.40 4.71 -1.00; Si 7.66 2.41 -0.60; Si 3.46 9.27 -0.60; Si 0.38 5.84 -0.60; Si 1.50 3.45 0.00; Si 8.78 0.02 0.00; Si 4.57 6.89 0.00; Si 6.31 5.17 0.00; Si 3.23 1.74 0.00; Si 9.38 8.61 0.00"}, "layers": [{"copies": 1, "per_nm²": 0.9, "each_further_copy_eV": {"rev-vdW-DF2": -3.44, "r²SCAN+rVV10": -3.57, "optB88-vdW": -3.49, "RPBE": -3.06, "range": "0.51 eV, 15% of their mean size (0.13 eV without RPBE)", "signs": "agree"}, "in_rev-vdW-DF2": {"copies_by_their_bonds": {"O to 2 Si": 1}, "bonds_to_the_slab_Å": {"O–Si": "1.67 to 1.75"}, "mean_bader_charge_e": -1.61, "work_function_eV": 5.17, "largest_move_of_a_slab_atom_Å": 0.14, "the_last_copy's_wavenumbers_cm-1": "220 468 622", "structure_Å": "O 2.15 2.60 1.09"}}, {"copies": 4, "per_nm²": 3.7, "each_further_copy_eV": {"rev-vdW-DF2": -3.58, "r²SCAN+rVV10": -3.74, "optB88-vdW": -3.66, "RPBE": -3.12, "range": "0.62 eV, 18% of their mean size (0.16 eV without RPBE)", "signs": "agree"}, "mean_of_all_copies_eV": {"rev-vdW-DF2": -3.54, "r²SCAN+rVV10": -3.7, "optB88-vdW": -3.62, "RPBE": -3.11}, "in_rev-vdW-DF2": {"copies_by_their_bonds": {"O to 1 Mo and 2 Si": 2, "O to 2 Si": 2}, "bonds_to_the_slab_Å": {"O–Mo": "2.33 to 2.50", "O–Si": "1.63 to 1.78"}, "to_the_nearest_other_copy_Å": "2.73 to 2.83", "mean_bader_charge_e": -1.59, "work_function_eV": 5.2, "largest_move_of_a_slab_atom_Å": 0.38, "the_last_copy_is_bonded": "O to 2 Si", "the_last_copy's_wavenumbers_cm-1": "221 473 690", "structure_Å": "O 7.78 1.10 0.41; O 6.61 3.62 0.52; O 5.31 5.95 1.09; O 8.50 9.38 1.14"}}, {"copies": 10, "per_nm²": 9.4, "each_further_copy_eV": {"rev-vdW-DF2": -3.73, "r²SCAN+rVV10": -3.89, "optB88-vdW": -3.82, "RPBE": -3.25, "range": "0.64 eV, 17% of their mean size (0.16 eV without RPBE)", "signs": "agree"}, "mean_of_all_copies_eV": {"rev-vdW-DF2": -3.65, "r²SCAN+rVV10": -3.81, "optB88-vdW": -3.74, "RPBE": -3.19}, "in_rev-vdW-DF2": {"copies_by_their_bonds": {"O to 2 Si": 6, "O to 1 Mo and 2 Si": 4}, "bonds_to_the_slab_Å": {"O–Mo": "2.31 to 2.35", "O–Si": "1.65 to 1.77"}, "to_the_nearest_other_copy_Å": "2.56 to 2.76", "mean_bader_charge_e": -1.59, "work_function_eV": 5.61, "largest_move_of_a_slab_atom_Å": 0.59, "the_last_copy_is_bonded": "O to 2 Si", "the_last_copy's_wavenumbers_cm-1": "260 554 663", "structure_Å": "O -0.70 7.09 0.53; O 2.20 2.51 1.08; O 4.08 8.27 0.78; O 8.34 1.57 0.95; O 5.61 6.01 1.22; O 3.55 0.18 0.52; O 8.28 9.40 1.04; O 6.67 3.63 0.54; O 3.14 5.89 0.14; O 0.88 4.90 0.81"}}, {"copies": 12, "per_nm²": 11.2, "mean_of_all_copies_eV": {"rev-vdW-DF2": -3.68, "r²SCAN+rVV10": -3.86, "optB88-vdW": -3.77, "RPBE": -3.22}, "in_rev-vdW-DF2": {"copies_by_their_bonds": {"O to 2 Si": 6, "O to 1 Mo and 2 Si": 4, "O to 1 Mo and 1 Si": 2}, "bonds_to_the_slab_Å": {"O–Mo": "1.97 to 2.47", "O–Si": "1.62 to 1.77"}, "to_the_nearest_other_copy_Å": "2.57 to 2.75", "mean_bader_charge_e": -1.55, "work_function_eV": 5.92, "largest_move_of_a_slab_atom_Å": 1.29, "the_last_copy_is_bonded": "O to 1 Mo and 1 Si", "the_last_copy's_wavenumbers_cm-1": "262 530 668", "structure_Å": "O 4.82 5.98 1.17; O 6.16 9.20 0.12; O 0.49 4.67 0.26; O 8.63 9.46 1.23; O 3.77 8.53 1.00; O 4.50 1.94 0.43; O 8.12 1.35 0.75; O 2.12 6.41 1.52; O 2.00 2.47 1.15; O -0.40 7.14 0.59; O 6.52 3.70 0.51; O 7.50 6.08 0.55"}}, {"copies": 14, "per_nm²": 13.1, "mean_of_all_copies_eV": {"rev-vdW-DF2": -3.67, "r²SCAN+rVV10": -3.85, "optB88-vdW": -3.77, "RPBE": -3.19}, "in_rev-vdW-DF2": {"copies_by_their_bonds": {"O to 1 Mo and 2 Si": 6, "O to 2 Si": 6, "O to 1 Mo and 1 Si": 2}, "bonds_to_the_slab_Å": {"O–Mo": "1.99 to 2.47", "O–Si": "1.63 to 1.79"}, "to_the_nearest_other_copy_Å": "2.52 to 2.76", "mean_bader_charge_e": -1.55, "work_function_eV": 5.91, "largest_move_of_a_slab_atom_Å": 1.44, "the_last_copy_is_bonded": "O to 1 Mo and 2 Si", "the_last_copy's_wavenumbers_cm-1": "366 432 643", "structure_Å": "O 6.65 3.69 0.55; O 1.66 2.44 1.26; O 4.83 5.99 1.15; O 7.75 1.23 0.24; O 3.71 8.53 1.09; O 0.43 4.68 0.20; O 2.11 6.37 1.50; O 7.52 6.08 0.56; O 6.12 9.07 0.07; O 9.23 2.96 1.54; O 8.57 9.50 1.19; O -0.42 7.12 0.57; O 4.32 2.65 0.55; O 2.14 10.61 0.52"}}, {"copies": 16, "per_nm²": 15.0, "mean_of_all_copies_eV": {"rev-vdW-DF2": -3.62, "r²SCAN+rVV10": -3.8, "optB88-vdW": -3.74, "RPBE": -3.13}, "in_rev-vdW-DF2": {"copies_by_their_bonds": {"O to 2 Si": 8, "O to 1 Mo and 2 Si": 4, "O to 1 Mo and 1 Si": 2, "O to 2 Mo and 1 Si": 2}, "bonds_to_the_slab_Å": {"O–Mo": "1.98 to 2.55", "O–Si": "1.61 to 1.79"}, "to_the_nearest_other_copy_Å": "2.49 to 2.70", "copies_under_a_slab_atom": 3, "mean_bader_charge_e": -1.54, "work_function_eV": 5.76, "largest_move_of_a_slab_atom_Å": 1.63, "the_last_copy_is_bonded": "O to 1 Mo and 2 Si", "the_last_copy's_wavenumbers_cm-1": "363 442 585", "structure_Å": "O 1.34 2.13 1.43; O 7.52 5.81 0.52; O 8.71 9.53 1.28; O -0.36 7.12 0.64; O 2.11 6.19 1.56; O 6.39 8.66 0.42; O 4.42 10.42 0.05; O 3.35 2.47 -0.16; O 3.45 0.31 1.62; O 4.85 5.71 1.28; O 3.87 8.21 1.60; O 2.38 8.77 -0.31; O 9.06 2.97 1.57; O 0.43 4.57 0.29; O 7.86 1.09 0.28; O 6.47 3.46 0.52"}}, {"copies": 18, "per_nm²": 16.9, "mean_of_all_copies_eV": {"rev-vdW-DF2": -3.54, "r²SCAN+rVV10": -3.72, "optB88-vdW": -3.67, "RPBE": -3.04}, "in_rev-vdW-DF2": {"copies_by_their_bonds": {"O to 2 Si": 11, "O to 1 Mo and 1 Si": 4, "O to 2 Mo and 1 Si": 2, "O to 1 Mo and 2 Si": 1}, "bonds_to_the_slab_Å": {"O–Mo": "1.94 to 2.41", "O–Si": "1.59 to 1.73"}, "to_the_nearest_other_copy_Å": "2.43 to 2.65", "copies_under_a_slab_atom": 4, "mean_bader_charge_e": -1.52, "work_function_eV": 5.87, "largest_move_of_a_slab_atom_Å": 1.44, "the_last_copy_is_bonded": "O to 1 Mo and 1 Si", "the_last_copy's_wavenumbers_cm-1": "294 461 838", "structure_Å": "O 8.07 0.93 0.56; O 1.86 2.19 1.42; O 9.54 2.75 1.68; O 7.46 5.70 0.45; O 3.75 0.15 1.69; O 2.63 8.73 -0.42; O 4.63 10.23 0.03; O 2.38 6.02 1.45; O 4.00 8.09 1.76; O 4.30 2.35 0.40; O 5.10 5.47 1.68; O 6.90 3.26 1.06; O 0.64 4.42 0.24; O -0.28 6.78 0.68; O 8.49 9.08 1.50; O 6.36 8.43 0.35; O 4.22 6.66 -0.44; O 0.51 9.31 0.61"}}, {"copies": 22, "per_nm²": 20.6, "mean_of_all_copies_eV": {"rev-vdW-DF2": -3.55, "r²SCAN+rVV10": -3.73, "optB88-vdW": -3.68, "RPBE": -2.99}, "in_rev-vdW-DF2": {"copies_by_their_bonds": {"O to 2 Si": 11, "O to 2 Mo and 1 Si": 5, "O to 1 Mo and 2 Si": 3, "O to 1 Mo and 1 Si": 3}, "bonds_to_the_slab_Å": {"O–Mo": "2.00 to 2.47", "O–Si": "1.60 to 1.77"}, "to_the_nearest_other_copy_Å": "2.42 to 2.62", "copies_under_a_slab_atom": 10, "mean_bader_charge_e": -1.52, "work_function_eV": 5.83, "largest_move_of_a_slab_atom_Å": 1.55, "the_last_copy_is_bonded": "O to 2 Si", "the_last_copy's_wavenumbers_cm-1": "348 451 931", "structure_Å": "O 6.41 5.68 -0.30; O 6.79 3.70 1.70; O 3.35 7.95 1.91; O 8.12 7.36 0.70; O 1.42 4.90 0.91; O 4.31 2.12 0.37; O 4.42 9.92 0.15; O 2.19 8.68 -0.28; O 6.77 1.93 -0.28; O 7.08 9.72 0.00; O 8.95 3.29 0.23; O 1.90 2.39 1.30; O 0.28 7.24 1.41; O -0.67 5.49 -0.43; O 8.79 9.43 2.08; O 3.34 0.08 1.72; O 8.14 1.32 1.92; O -0.59 9.03 -0.32; O 4.84 5.41 1.86; O 5.59 7.76 0.92; O 3.50 6.24 -0.10; O -0.18 1.10 0.34"}}, {"copies": 23, "per_nm²": 21.6, "mean_of_all_copies_eV": {"rev-vdW-DF2": -3.55, "r²SCAN+rVV10": -3.74, "optB88-vdW": -3.67, "RPBE": -2.99}, "in_rev-vdW-DF2": {"copies_by_their_bonds": {"O to 2 Si": 11, "O to 2 Mo and 1 Si": 6, "O to 1 Mo and 2 Si": 4, "O to 1 Mo and 1 Si": 2}, "bonds_to_the_slab_Å": {"O–Mo": "2.03 to 2.32", "O–Si": "1.58 to 1.77"}, "to_the_nearest_other_copy_Å": "2.41 to 2.66", "copies_under_a_slab_atom": 13, "mean_bader_charge_e": -1.53, "work_function_eV": 5.68, "largest_move_of_a_slab_atom_Å": 1.61, "the_last_copy_is_bonded": "O to 2 Si", "the_last_copy's_wavenumbers_cm-1": "340 439 941", "structure_Å": "O 8.81 3.35 0.26; O 8.02 1.40 1.99; O 6.70 3.76 1.86; O 3.62 1.94 -0.41; O 6.90 9.85 0.04; O 4.50 4.08 0.34; O 6.48 5.50 -0.27; O 3.29 0.27 1.73; O 5.35 7.82 0.28; O 9.62 5.52 -0.37; O 8.61 9.45 2.10; O 5.10 5.93 2.07; O 2.15 8.76 -0.20; O 3.49 8.23 1.98; O 1.75 2.47 1.30; O -0.74 9.08 -0.32; O 7.89 7.46 0.60; O 3.30 6.28 0.12; O 1.27 4.98 1.03; O 0.08 7.31 1.44; O 4.32 10.18 0.18; O 6.59 2.02 -0.16; O 10.05 1.13 0.40"}}, {"copies": 25, "per_nm²": 23.4, "mean_of_all_copies_eV": {"rev-vdW-DF2": -3.53, "r²SCAN+rVV10": -3.73, "optB88-vdW": -3.68, "RPBE": -2.98}, "in_rev-vdW-DF2": {"copies_by_their_bonds": {"O to 2 Si": 10, "O to 1 Mo and 2 Si": 7, "O to 1 Mo and 1 Si": 4, "O to 2 Mo and 1 Si": 4}, "bonds_to_the_slab_Å": {"O–Mo": "1.99 to 2.37", "O–Si": "1.56 to 1.79"}, "to_the_nearest_other_copy_Å": "2.39 to 2.63", "copies_under_a_slab_atom": 15, "work_function_eV": 5.59, "largest_move_of_a_slab_atom_Å": 1.6, "the_last_copy_is_bonded": "O to 1 Mo and 2 Si", "the_last_copy's_wavenumbers_cm-1": "334 505 738", "structure_Å": "O 4.79 0.30 1.77; O 2.56 0.56 0.61; O -0.40 6.69 1.96; O 0.13 8.68 0.37; O 4.26 2.49 0.24; O 5.76 7.20 -0.31; O 1.08 4.44 1.83; O -0.22 5.28 -0.40; O 8.67 9.16 2.35; O 5.88 5.83 2.07; O 8.00 7.61 0.45; O 6.72 1.77 -0.39; O 10.64 1.19 1.39; O 7.93 9.96 -0.08; O 2.89 2.54 2.24; O 1.59 2.83 -0.21; O 5.41 4.66 -0.21; O 7.88 5.16 0.36; O 8.09 1.06 1.90; O 9.06 2.80 0.04; O 6.82 3.28 1.73; O 2.92 8.80 -0.26; O 5.50 9.58 0.10; O 4.42 8.10 1.89; O 1.85 6.49 0.38"}}], "denser_layers": "The search stopped at our limit of 24 copies a nm². The last rows may lie past any real saturation.", "unevenness": "In rev-vdW-DF2 these counts lie above patches of a thinner and a denser layer: 4 (0.54 eV a cell), 10 (0.25 eV a cell), 18 (1.08 eV a cell). Either the copies gather into islands, or the denser layer rebuilds the face, or the cell or the search missed a lower arrangement.", "lower_structures": ["In rev-vdW-DF2, with 18 in the cell, a start in which one of the slab's atoms left its site ended 1.13 eV a cell lower, so that layer is at best metastable.", "In rev-vdW-DF2, with 22 in the cell, a start in which one of the slab's atoms left its site ended 2.37 eV a cell lower, so that layer is at best metastable."], "whether_the_methods_agree_on_further_copies": {"margin_eV": 0.05, "on_each_member's_sign": {"agree": 3, "disagree": 0}, "on_each_pair's_order": {"agree": 3, "disagree": 0}}, "doubts": ["Some of these results are doubtful; see the notes after them."], "notes_on_the_results": {"doubts": ["With 12, 14, 16, 18, 22, 23, 25 in the cell, atoms of the slab move by up to 1.6 Å, which the listed structures don't show. So those energies include a lifting of atoms or a rebuilding of the face, which wasn't searched for itself. They can lie several eV a cell above the lowest, so no further copy's energy is listed between such a row and the next."]}, "run_times": ["a search for a fragment's layers with the learned potential PET-MAD (85 atoms): 3,770 s on 16 vCPUs (AMD EPYC).", "anneals by molecular dynamics, and relaxations with a learned potential, and not DFT, 10 runs (61 to 85 atoms): 73 to 166 s each on one shared H100.", "relaxations with a learned potential, and not DFT, 10 runs (61 to 85 atoms): 1 to 3 s each on one shared H100.", "rev-vdW-DF2 relaxation of a slab in our DFT code, 41 runs (60 to 85 atoms): 26 to 349 s each on 16 vCPUs (AMD EPYC, Intel Xeon).", "rev-vdW-DF2 single point on a slab in our DFT code, with a search for lower electronic states, 12 runs (60 to 85 atoms): 17 to 520 s each on 16 vCPUs (AMD EPYC, Intel Xeon).", "r²SCAN+rVV10 single point on a slab in our DFT code, with a search for lower electronic states, 11 runs (60 to 85 atoms): 61 to 227 s each on 16 vCPUs (AMD EPYC, Intel Xeon).", "optB88-vdW single point on a slab in our DFT code, with a search for lower electronic states, 11 runs (60 to 85 atoms): 27 to 101 s each on 16 vCPUs (AMD EPYC, Intel Xeon).", "RPBE single point on a slab in our DFT code, with a search for lower electronic states, 11 runs (60 to 85 atoms): 21 to 65 s each on 16 vCPUs (AMD EPYC, Intel Xeon).", "rev-vdW-DF2 force constants of an adsorbate by finite differences in our DFT code, 10 runs (61 to 85 atoms): 60 to 206 s each on 16 vCPUs (AMD EPYC, Intel Xeon)."]}